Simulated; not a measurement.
{"material": "amorphous Zr₀.₆Si₀.₄O₁.₂₂N₀.₅₂ on 4H-SiC", "family": "amorphous insulators on GaN and silicon carbide", "design": {"channel": "4H-SiC", "host": "Zr", "guest": "Si", "share": 0.4, "nitrogen": 0.3}, "what": "one cell of amorphous Zr₀.₆Si₀.₄O₁.₂₂N₀.₅₂", "formula": "Zr24N20O50Si16", "method": "Quenched from the melt with the learned potential PET-MAD, which also gave the vibrations, and relaxed with its cell in r²SCAN (our DFT code). The gap with vibrations is from one snapshot, so its difference from the gap at rest is noisy. A gap is at Γ. It passes over one filled level for every 20 anions, and up to as many empty ones that are spread over fewer than ten atoms. The optical permittivity is from r²SCAN in VASP.", "check_against_measurements": {"summary": "Barriers for holes were compared with 18 photoemission values from three groups, mostly of simple oxides on GaN. A change of insulator within one group's values was 0.63 eV off, against 1.03 eV for predicting no change, but among the metal oxides alone it was hardly better than predicting no change. Barriers for electrons failed the same check (1.6 eV off, no better than no change), and oxynitrides, the interface's own dipole and the other properties are unchecked.", "properties": {"barrier for holes": {"bar": "missed, with an error in a change of 0.63 eV, where 0.5 was allowed and predicting no change gives 1.03", "least_change_taken_as_resolved": "0.65 eV"}}, "failed": {"barrier for electrons": "an error in a change of 1.63 eV, against a bar of 0.50 and 1.60 for predicting no change"}}, "known_limit": "Against 12 measured cases on GaN and SiC, ten of this method's conduction edges were within about 0.8 eV, as often high as low. MgO's was about 3 eV too low, and that of an oxide of Al and Ti 1.5 eV too high. So a change in the barrier for electrons between insulators was no better than predicting none.", "caveats": ["By our own rule, a cell is partly crystallised if its cations' strongest Bragg peak is over half a perfect crystal's. Glassy ones have 0.15 to 0.4 of it, and some lie between.", "The hybrid's gaps of these glasses can miss those of real films by about 2 eV either way. Silica's is 9.9 eV against a measured 8.9 (Afanas'ev and Stesmans, 2000), and MgO's barriers on GaN are 2.3 eV for holes and 0.1 for electrons, against a measured 1.2 and 2.8 (Supardan and colleagues, 2019)."], "quench_ps": 13.8, "partly_crystallised": false, "density_g_cm3": 4.053, "optical_permittivity_zz": 3.969, "gap_ev": {"r2scan": 3.567, "hse06": 4.471, "dielectric_dependent_pbe0": 5.245, "dielectric_dependent_pbe0_with_vibrations": 5.221}, "cations": {"Si": {"anions_around": 4.062, "median_bond_angstrom": 1.667}, "Zr": {"anions_around": 6.0, "median_bond_angstrom": 2.155}}, "largest_force_left_ev_angstrom": 0.054, "structure_from_learned_potential": {"lattice_angstrom": [[11.482, 0.0, 0.0], [0.0, 11.482, 0.0], [0.0, 0.0, 11.482]], "sites_fractional": [["Zr", 0.5369, 0.3502, 0.2801], ["O", 0.7346, 0.6697, 0.4778], ["O", 0.7458, 0.5466, 0.6986], ["Zr", 0.6888, 0.0509, 0.241], ["Si", 0.1668, 0.9962, 0.633], ["Zr", 0.2846, 0.6243, 0.8283], ["O", 0.2607, 0.4636, 0.9253], ["Zr", 0.9584, 0.898, 0.3619], ["Si", 0.3359, 0.6288, 0.2028], ["O", 0.8784, 0.6444, 0.1719], ["Si", 0.9977, 0.4124, 0.4185], ["O", 0.37, 0.3462, 0.2173], ["O", 0.7771, 0.1306, 0.4351], ["Si", 0.7618, 0.8437, 0.8924], ["Si", 0.4069, 0.8841, 0.2505], ["Si", 0.6653, 0.0751, 0.5074], ["O", 0.4189, 0.5835, 0.3111], ["O", 0.6662, 0.4869, 0.2707], ["Zr", 0.3392, 0.7718, 0.5522], ["O", 0.9746, 0.558, 0.8331], ["O", 0.5518, 0.3972, 0.1013], ["O", 0.8228, 0.8764, 0.488], ["N", 0.6482, 0.726, 0.2412], ["Zr", 0.6454, 0.5643, 0.8362], ["O", 0.0643, 0.9013, 0.5942], ["O", 0.0921, 0.2449, 0.8377], ["Si", 0.2074, 0.4795, 0.5734], ["N", 0.3377, 0.0129, 0.2788], ["O", 0.3081, 0.7559, 0.9427], ["N", 0.1624, 0.1718, 0.2084], ["O", 0.4931, 0.9609, 0.9003], ["O", 0.88, 0.1573, 0.7466], ["N", 0.8519, 0.9509, 0.2289], ["O", 0.95, 0.4683, 0.2847], ["Zr", 0.0919, 0.4145, 0.8695], ["Zr", 0.1857, 0.8152, 0.0808], ["O", 0.9958, 0.3859, 0.7036], ["O", 0.3747, 0.1574, 0.0867], ["N", 0.9779, 0.2715, 0.4845], ["O", 0.6554, 0.7698, 0.827], ["Si", 0.7562, 0.082, 0.7627], ["O", 0.6416, 0.392, 0.844], ["O", 0.1983, 0.5137, 0.7107], ["N", 0.5373, 0.935, 0.1738], ["Zr", 0.386, 0.3731, 0.053], ["Zr", 0.903, 0.5274, 0.6521], ["O", 0.0844, 0.494, 0.5052], ["O", 0.6727, 0.1124, 0.0811], ["Zr", 0.9025, 0.8075, 0.1016], ["N", 0.0619, 0.8474, 0.2145], ["Si", 0.5668, 0.2789, 0.8218], ["N", 0.1133, 0.7404, 0.7854], ["O", 0.5041, 0.6618, 0.5081], ["Si", 0.907, 0.1766, 0.391], ["N", 0.8101, 0.9753, 0.8449], ["O", 0.4817, 0.296, 0.7123], ["Zr", 0.4228, 0.2886, 0.552], ["N", 0.6113, 0.9726, 0.4172], ["O", 0.0084, 0.9265, 0.0021], ["N", 0.4944, 0.413, 0.4519], ["O", 0.3341, 0.1807, 0.4391], ["N", 0.0408, 0.4199, 0.0442], ["N", 0.0595, 0.6912, 0.0171], ["Si", 0.0079, 0.6917, 0.8767], ["N", 0.3027, 0.9515, 0.5833], ["N", 0.9762, 0.155, 0.0438], ["O", 0.4722, 0.5974, 0.849], ["O", 0.1066, 0.3517, 0.3302], ["O", 0.379, 0.7454, 0.7218], ["Zr", 0.6072, 0.7889, 0.4068], ["Zr", 0.8078, 0.5795, 0.326], ["Zr", 0.4745, 0.7931, 0.8771], ["Zr", 0.1585, 0.1976, 0.3979], ["N", 0.7341, 0.853, 0.0381], ["O", 0.2467, 0.3436, 0.5651], ["Si", 0.2794, 0.0905, 0.1671], ["Zr", 0.0374, 0.0316, 0.1606], ["O", 0.4025, 0.5575, 0.0971], ["Si", 0.0719, 0.7647, 0.6453], ["O", 0.5936, 0.1946, 0.2902], ["Si", 0.6199, 0.8197, 0.1234], ["O", 0.2018, 0.5884, 0.2079], ["O", 0.702, 0.5728, 0.9978], ["O", 0.3157, 0.557, 0.5179], ["Si", 0.8547, 0.7423, 0.5094], ["Zr", 0.0273, 0.2196, 0.6707], ["O", 0.929, 0.7124, 0.3887], ["Zr", 0.5233, 0.089, 0.01], ["O", 0.5347, 0.738, 0.0405], ["N", 0.4275, 0.8375, 0.3945], ["O", 0.1411, 0.1219, 0.5682], ["O", 0.6493, 0.1603, 0.8213], ["O", 0.1756, 0.7203, 0.5576], ["O", 0.2133, 0.993, 0.0805], ["O", 0.8738, 0.4799, 0.4758], ["Zr", 0.5914, 0.5748, 0.1236], ["O", 0.4804, 0.2527, 0.9323], ["O", 0.7099, 0.0435, 0.6362], ["O", 0.8795, 0.7575, 0.8957], ["Zr", 0.9825, 0.062, 0.8929], ["Zr", 0.418, 0.0212, 0.4484], ["Si", 0.4416, 0.549, 0.4485], ["N", 0.3322, 0.7751, 0.1845], ["N", 0.0145, 0.0734, 0.3642], ["O", 0.8766, 0.2359, 0.2653], ["Zr", 0.0167, 0.2884, 0.1617], ["O", 0.1122, 0.0355, 0.7618], ["N", 0.9374, 0.7039, 0.6236], ["O", 0.5425, 0.1499, 0.5288], ["Zr", 0.0414, 0.5631, 0.1462]]}, "structure_after_r2scan": {"lattice_angstrom": [[11.133, 0.182, 0.06], [0.182, 11.952, -0.128], [0.06, -0.128, 11.457]], "sites_fractional": [["Zr", 0.5418, 0.3529, 0.2643], ["O", 0.733, 0.6686, 0.4712], ["O", 0.7435, 0.5506, 0.686], ["Zr", 0.6702, 0.0437, 0.2425], ["Si", 0.1619, 0.9963, 0.6409], ["Zr", 0.282, 0.633, 0.8246], ["O", 0.2614, 0.4853, 0.9199], ["Zr", 0.9524, 0.901, 0.3683], ["Si", 0.3358, 0.6341, 0.2089], ["O", 0.8854, 0.6384, 0.1671], ["Si", 0.9988, 0.407, 0.4114], ["O", 0.3707, 0.3479, 0.1925], ["O", 0.7737, 0.1394, 0.4385], ["Si", 0.7577, 0.8475, 0.8965], ["Si", 0.4048, 0.8777, 0.2677], ["Si", 0.6659, 0.0801, 0.5117], ["O", 0.4168, 0.5841, 0.3137], ["O", 0.675, 0.4819, 0.2608], ["Zr", 0.3445, 0.7749, 0.5595], ["O", 0.9751, 0.5662, 0.8317], ["O", 0.5604, 0.4078, 0.0871], ["O", 0.8044, 0.8655, 0.4847], ["N", 0.6664, 0.7096, 0.24], ["Zr", 0.6491, 0.5618, 0.831], ["O", 0.0573, 0.9032, 0.6048], ["O", 0.1288, 0.2657, 0.8069], ["Si", 0.2084, 0.4737, 0.5738], ["N", 0.3357, 0.006, 0.2883], ["O", 0.3052, 0.752, 0.9498], ["N", 0.1614, 0.1619, 0.213], ["O", 0.4831, 0.9565, 0.9016], ["O", 0.8799, 0.1549, 0.7626], ["N", 0.8405, 0.9568, 0.2382], ["O", 0.955, 0.4603, 0.2748], ["Zr", 0.0957, 0.4221, 0.858], ["Zr", 0.1844, 0.8145, 0.0894], ["O", 0.9731, 0.3866, 0.7101], ["O", 0.3805, 0.1247, 0.0865], ["N", 0.9771, 0.2721, 0.4799], ["O", 0.6545, 0.7722, 0.8301], ["Si", 0.7535, 0.0841, 0.7676], ["O", 0.6475, 0.3939, 0.8399], ["O", 0.1904, 0.514, 0.7093], ["N", 0.5501, 0.9042, 0.2148], ["Zr", 0.3872, 0.4025, 0.0383], ["Zr", 0.9076, 0.5308, 0.642], ["O", 0.0817, 0.4876, 0.505], ["O", 0.6478, 0.0929, 0.0777], ["Zr", 0.9033, 0.8021, 0.1082], ["N", 0.0521, 0.8511, 0.2199], ["Si", 0.5622, 0.2932, 0.8151], ["N", 0.1142, 0.741, 0.7835], ["O", 0.5026, 0.6602, 0.5055], ["Si", 0.9081, 0.1728, 0.3932], ["N", 0.7947, 0.9777, 0.8513], ["O", 0.4827, 0.3159, 0.7025], ["Zr", 0.4276, 0.2942, 0.5408], ["N", 0.6079, 0.982, 0.4242], ["O", 0.9962, 0.9246, 0.0129], ["N", 0.4975, 0.4136, 0.4385], ["O", 0.3351, 0.1785, 0.4407], ["N", 0.0575, 0.4117, 0.0374], ["N", 0.0606, 0.6929, 0.0177], ["Si", 0.0082, 0.6941, 0.8763], ["N", 0.3022, 0.9501, 0.5932], ["N", 0.9874, 0.1526, 0.0354], ["O", 0.4738, 0.5983, 0.8506], ["O", 0.1147, 0.3432, 0.3301], ["O", 0.384, 0.7492, 0.7291], ["Zr", 0.6167, 0.8009, 0.3989], ["Zr", 0.808, 0.5801, 0.3199], ["Zr", 0.4743, 0.7941, 0.8855], ["Zr", 0.1566, 0.1907, 0.4006], ["N", 0.7338, 0.8509, 0.0435], ["O", 0.2469, 0.3421, 0.5649], ["Si", 0.2794, 0.075, 0.171], ["Zr", 0.0188, 0.0373, 0.1687], ["O", 0.4063, 0.5687, 0.0987], ["Si", 0.0702, 0.7685, 0.6448], ["O", 0.5956, 0.2021, 0.2865], ["Si", 0.6266, 0.8063, 0.1326], ["O", 0.1991, 0.5943, 0.2095], ["O", 0.7131, 0.5737, 0.9896], ["O", 0.3169, 0.5484, 0.5234], ["Si", 0.8535, 0.7378, 0.5041], ["Zr", 0.0228, 0.2265, 0.6766], ["O", 0.9327, 0.7147, 0.3834], ["Zr", 0.5153, 0.1028, 0.9761], ["O", 0.5372, 0.7361, 0.0469], ["N", 0.4305, 0.842, 0.4107], ["O", 0.1334, 0.1172, 0.5763], ["O", 0.6372, 0.1673, 0.8188], ["O", 0.1784, 0.7277, 0.5539], ["O", 0.2062, 0.9829, 0.0893], ["O", 0.8717, 0.4796, 0.4673], ["Zr", 0.6012, 0.5742, 0.1189], ["O", 0.4661, 0.2714, 0.9228], ["O", 0.719, 0.0482, 0.637], ["O", 0.8815, 0.7668, 0.8915], ["Zr", 0.9782, 0.0462, 0.8975], ["Zr", 0.4139, 0.0221, 0.4616], ["Si", 0.4449, 0.5484, 0.4487], ["N", 0.3299, 0.7749, 0.1985], ["N", 0.0144, 0.0646, 0.377], ["O", 0.897, 0.2136, 0.2571], ["Zr", 0.0317, 0.2854, 0.1544], ["O", 0.1147, 0.0339, 0.7741], ["N", 0.9373, 0.7045, 0.6193], ["O", 0.5404, 0.1524, 0.5396], ["Zr", 0.0457, 0.5563, 0.1349]]}, "run_times": ["r²SCAN and HSE06 on the channel's crystal in our DFT code (8 atoms): 8 s on 16 vCPUs (Intel Xeon).", "melt, quench and vibrations of the glass with PET-MAD, 6 runs (110 atoms): 3,071 to 3,466 s each on 4 vCPUs (AMD EPYC).", "r²SCAN relaxation of the glass in our DFT code, 6 runs (110 atoms): 198 to 617 s each on 16 vCPUs (AMD EPYC, Intel Xeon).", "levels of the glass in our DFT code, once with HSE06 and twice with dielectric-dependent PBE0, 6 runs (110 atoms): 205 to 353 s each on 16 vCPUs (AMD EPYC, Intel Xeon).", "melt and quench of the insulator on the channel with PET-MAD, 10 runs (288 atoms): 1,504 to 2,338 s each on 16 vCPUs (AMD EPYC).", "r²SCAN relaxation of the stack in our DFT code, 10 runs (384 atoms): 191 to 587 s each on 16 vCPUs (AMD EPYC)."]}